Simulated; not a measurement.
{"formula": "V2FeGe", "space_group": "P2_1/m", "property": "orbital make-up of the electronic states", "method": {"name": "r²SCAN, with Löwdin's projections of the states", "program": "our DFT code", "known_error": "In our tests on 61 crystals, our DFT code and VASP agreed within 0.05 eV on a centre and 1 point on a share nine times in ten, but another choice of orbitals often changes a share by 10 to 60% of itself, and typically moves a centre by 0.1 eV, or by 0.3 for an early metal's d and 0.7 for a metal's p."}, "notes": ["Our DFT code projects the states on free atoms' orbitals, made orthogonal by Löwdin's method, and our own script averages over energy, so counts and shares are approximate.", "A shell's centre is the mean energy of the middle 80% of its filled states, over all its element's atoms, and its marks are the means around their 10% and 90% points. Its count includes its share of the bonds, so a formally empty shell has one too.", "Energies are from the Fermi level, and states are counted down to −12 eV, or −17 for V 3d, Ge 4s and Ge 4p. A shell may have gaps between its marks, so its centre is a mean and needn't be a level. Weight in a distant band can pull a mark far out, and the centre too.", "Densities of states are of both spins, and are converged to about 5%, except beside narrow peaks and in dips. Those at the Fermi level are averaged over about 0.1 eV, so beside a steep edge they take in its tail.", "The rest of the states lies in shells that aren't named, such as most elements' outer s, or in no orbital, as between the atoms. Most metals' empty p shells aren't projected on, so their neighbours' counts and shares take in part of that weight.", "The remaining notes are on the crystal's structure and ground state.", "r²SCAN puts the magnetic metals Cr, Fe and Co too low in energy beside many of their compounds, so one that has been made can seem unstable, most of all where that element is among its competing phases.", "r²SCAN can give a metal moments that are too large, or that the real one lacks, and can choose the wrong order."], "structure": {"cell": {"a": 5.133, "b": 4.252, "c": 5.261, "beta": 115.26}, "sites": [["V", "2e", 0.1393, 0.25, 0.3705], ["V", "2e", 0.158, 0.25, 0.8677], ["Fe", "2e", 0.665, 0.25, 0.3499], ["Ge", "2e", 0.6487, 0.25, 0.8322]], "relaxed_in": "r²SCAN", "starting_structure": "a calculated one from the Alexandria database"}, "values": {"filled_shells": {"V 3d": {"electrons_per_atom": 4.0, "centre_eV": -1.96, "lower_mark_eV": -4.4, "upper_mark_eV": -0.6}, "Fe 3d": {"electrons_per_atom": 6.8, "centre_eV": -2.6, "lower_mark_eV": -4.3, "upper_mark_eV": -0.7}, "Ge 4s": {"electrons_per_atom": 1.4, "centre_eV": -9.86, "lower_mark_eV": -11.1, "upper_mark_eV": -5.9}, "Ge 4p": {"electrons_per_atom": 3.3, "centre_eV": -4.04, "lower_mark_eV": -6.1, "upper_mark_eV": -1.6}}, "states_at_the_fermi_level_per_eV_per_atom": 0.51, "mean_states_per_eV_per_atom_in_ranges_from_the_fermi_level": {"−1.5 to 0 eV": 0.89, "−0.3 to 0 eV": 0.58, "0 to 0.3 eV": 0.52, "0 to 1.5 eV": 0.86}, "shares_at_the_fermi_level_percent": {"V 3d": 53, "Fe 3d": 34, "Ge 4p": 5, "the rest": 7}, "states_at_the_fermi_level_per_eV_per_atom_of_its_element": {"V 3d": 0.54, "Fe 3d": 0.7, "Ge 4s": 0.007, "Ge 4p": 0.11}}, "ground_state": {"method": "r²SCAN", "program": "our DFT code", "energy_above_hull_meV_per_atom": 69, "magnetic_order": "ferrimagnetic"}, "notes_on_the_results": {"notes": ["Within 1.5 eV of the Fermi level the density of states, per eV and atom and averaged over about 0.1 eV, is highest (1.36) at the upper end of that range. Within 1.5 eV of the Fermi level it is lowest (0.50) at +0.05 eV."]}, "run_times": {"this_property": ["Our DFT code, r²SCAN single point with density of states (8 atoms, 8×8×8 k-mesh, 3,136-point k-mesh for the density of states, spin-polarised): 2.4 min on 16 vCPUs (Intel Xeon)."]}}